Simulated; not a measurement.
{"formula": "C7H12ClNO3S", "space_group": "P-1", "property": "effective masses", "method": {"name": "r²SCAN+rVV10 without spin–orbit coupling or phonons, as the bare bands' conductivity masses, averaged over each edge's carriers at 300 K", "program": "The DFT code and BoltzTraP2 26.3.1"}, "notes": ["A carrier's mass is the harmonic mean over directions.", "The distance to the next band is the least at one k-point, among the states within 0.1 eV of the edge.", "A density-of-states mass gives the effective density of states at 300 K, and can lie under the conductivity mass where a band isn't parabolic.", "Values are capped at 50 mₑ. A heavier mass is only rough, and the interpolation's noise can make it far too light.", "Coordinates of k are in the reciprocal axes of the conventional cell.", "The remaining notes are on the crystal's structure and ground state.", "In a crystal of molecules, the gap in r²SCAN+rVV10 was typically 35 to 45% narrower than by G₀W₀ in our tests."], "caution": "Some of these results are doubtful; see the notes after them.", "values": {"electron_mass_mₑ": 23, "electron_masses_by_direction_mₑ": {"at 8° from a": 9.8, "at 22° from the normal to the ac plane": 35, "normal to the ab plane": "over 50"}, "electron_density_of_states_mass_mₑ": 13, "effective_density_of_conduction_states_at_300_K_per_cm3": 1.2e+21, "conduction_bottom_at": "near k = (−0.56, 0.36, 0.5)", "distance_to_the_next_conduction_band_eV": 0.01, "hole_mass_mₑ": 5.0, "hole_masses_by_direction_mₑ": {"at 7° from a": 2.6, "at 20° from the normal to the ab plane": 5.2, "at 25° from [01−1]": 45}, "hole_density_of_states_mass_mₑ": 9.4, "effective_density_of_valence_states_at_300_K_per_cm3": 7.2e+20, "valence_top_at": "Γ", "distance_to_the_next_valence_band_eV": 0.0}, "structure": {"cell": {"a": 6.934, "b": 7.362, "c": 10.868, "alpha": 106.81, "beta": 97.16, "gamma": 109.05}, "sites": [["C", "2i", 0.1794, 0.3658, 0.3821], ["C", "2i", 0.1781, 0.4054, 0.1542], ["C", "2i", 0.2184, 0.3907, 0.6215], ["C", "2i", 0.2229, 0.4874, 0.3016], ["C", "2i", 0.2393, 0.4755, 0.5163], ["C", "2i", 0.2763, 0.4635, 0.8515], ["C", "2i", 0.3138, 0.6921, 0.3794], ["H", "2i", 0.0524, 0.0853, 0.4004], ["H", "2i", 0.0114, 0.3128, 0.1096], ["H", "2i", 0.0671, 0.9057, 0.7443], ["H", "2i", 0.1133, 0.3747, 0.8466], ["H", "2i", 0.1682, 0.0787, 0.2716], ["H", "2i", 0.2222, 0.5317, 0.1169], ["H", "2i", 0.2638, 0.3068, 0.1207], ["H", "2i", 0.2556, 0.9857, 0.9496], ["H", "2i", 0.3413, 0.6024, 0.9389], ["H", "2i", 0.3671, 0.3672, 0.8496], ["H", "2i", 0.3607, 0.8187, 0.3434], ["H", "2i", 0.4053, 1.0185, 0.8564], ["O", "2i", 0.1463, 0.206, 0.6009], ["O", "2i", 0.2655, 1.0133, 0.8674], ["O", "2i", 0.2873, 0.5353, 0.7411], ["N", "2i", 0.0786, 0.1459, 0.3271], ["S", "2i", 0.3477, 0.7347, 0.5449], ["Cl", "2i", 0.2758, 0.9222, 0.1322]], "relaxed_in": "r²SCAN+rVV10", "starting_structure": "a measured one from the Crystallography Open Database"}, "ground_state": {"method": "r²SCAN+rVV10", "program": "dft", "energy_above_hull_meV_per_atom": 161, "magnetic_order": "none"}, "notes_on_the_results": {"notes": ["Electrons, whose edge lies at a point near k = (−0.56, 0.36, 0.5): 9.76 mₑ at 8° from a, 35.3 at 22° from the normal to the ac plane and 750 normal to the ab plane, with a harmonic mean of 22.7. Their density-of-states mass, with all bands and valleys, is 13.5 mₑ. At the edge's own wavevector, the next band lies 0.14 eV higher. Among the states within 0.1 eV of the edge, that vertical distance falls to about 0.01 eV.", "HSE06 puts the valence top at zone-boundary point k = (0, 0.5, −0.5), so the holes' masses may differ from these.", "The remaining notes are on the crystal's structure and ground state.", "Its volume ends 7% smaller than in the measured structure from which it began. The calculation leaves out thermal and zero-point expansion."], "on_the_method": {"known_error": "We have no test on crystals of molecules or on bands as narrow as its electrons' and holes', whose masses depend strongly on the functional, and whose real carriers often hop as small polarons."}}, "run_times": {"this_property": ["r²SCAN+rVV10 single point with band energies, 6 runs (50 atoms, 24 k-points): from 9 s (bands at 1 k-point) to 34 s (bands at 320 k-points) on 16 vCPUs, summing to 2.1 min.", "BoltzTraP2, band interpolation and Boltzmann transport (50 atoms, 7 bands, 485 irreducible k-points): 8 s on 4 vCPUs (Intel Xeon).", "Together these used 35 vCPU-minutes."]}}